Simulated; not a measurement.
{"formula": "LaUO2(CN2)", "space_group": "Cm", "property": "relaxed structure and formation energy", "method": {"name": "r²SCAN", "program": "dft", "known_error": "On compounds of Pa to Cm in our tests, with or without rVV10, it missed over 50 measured formation enthalpies by 0.07 to 0.08 eV per atom and 147 volumes by 2.2% on average. Its competing phases and elements may have used any of our builds. Put on one zero, their energies agreed within 0.13 meV per atom in nine of ten, but about one magnetic run in fifty ended in another state."}, "notes": ["A learned potential took the relaxation's first steps, and DFT finished it. No distortion of lower symmetry was looked for, except any that an order of spins or orbitals brings, so the crystal may be unstable against one.", "The values with spin–orbit coupling rest on a further run, with no atom moved and the spins started along c. All the others leave it out. With Pa to Cm we haven't tested the coupling's effect on the formation energy against measurement, and it can differ much between functionals and between programs.", "The hull is built from a list of measured and predicted phases of these elements, in the same method. Most of those were relaxed by a learned potential and then loosely by DFT, which in a few left the potential's cell as it was.", "In our tests the cohesive energies of Th to Cm missed by up to 1 eV per atom.", "A label such as O1 counts that element's sites, in the structure's order.", "Our list of phases has no other structure of this formula, so none was compared.", "A partly filled 5f shell has several states in r²SCAN, and a calculation can end in one that is up to 0.1 eV per atom above the lowest, with another gap and another ranking of the magnetic orders. An order of the 5f electrons can distort a crystal far more here than it really does: in our tests it strained a cubic one by 3.5%.", "The moments on uranium are the spins alone, without the orbital moment, which opposes the spin and is usually as large or larger. The real moments on uranium, and their order, may be quite different, or they may vanish.", "Uranium has no stable isotope, so this crystal is radioactive.", "Its gap is called direct or indirect in the zone of the magnetic cell, which is twice as large as the crystal's primitive cell and folds its bands. r²SCAN puts the filled 5f levels of uranium too high and the empty ones too low, so the real gap may be much wider than r²SCAN's.", "With spin–orbit coupling a gap in r²SCAN is usually too narrow, so it needn't be nearer the real one than the gap without.", "r²SCAN can choose the wrong magnetic order, or give one to a crystal that really has none."], "values": {"formation_energy_eV_per_atom": -2.115, "energy_above_hull_meV_per_atom": 178, "cohesive_energy_eV_per_atom": 6.72, "band_gap_eV": 0.65, "gap_is_direct": false, "least_direct_gap_eV": 0.68, "density_g_per_cm3": 6.62, "volume_Å3_per_atom": 16.09, "magnetic_order": "antiferromagnetic", "kind_of_order_is_decided_in_this_method": true, "net_moment_μB_per_formula_unit": 0.0, "formation_energy_with_spin_orbit_eV_per_atom": -2.102, "band_gap_with_spin_orbit_eV": 0.51, "dimensions_of_bonding": 3, "is_polar": true, "nearest_neighbours_Å": {"C–N": 1.23, "U–O": 2.28, "La–O": 2.4}, "neighbours": {"La": "4 O (3 at 2.40 and 1 at 2.44 Å) and 3 N (2 at 2.68 and 1 at 2.72 Å)", "U": "4 O (2 at 2.28 and 2 at 2.39 Å) and 3 N (2 at 2.63 and 1 at 2.87 Å)", "C": "2 N at 1.23 Å (180° apart)", "O1": "3 U (1 at 2.28 and 2 at 2.39 Å) and 1 La at 2.44 Å", "O2": "1 U at 2.28 Å and 3 La at 2.40 Å", "N1": "1 C at 1.23 Å and 3 La (2 at 2.68 and 1 at 2.72 Å)", "N2": "1 C at 1.23 Å and 3 U (2 at 2.63 and 1 at 2.87 Å)"}, "shortest_distances_of_other_pairs_Å": {"La–U": 3.75, "La–La": 3.96, "U–U": 3.96}, "lowest_mixture_of_other_formulas": [{"formula": "La2O2(CN2)", "space_group": "P-3m1", "share_of_atoms": 0.333, "formation_energy_eV_per_atom": -2.328, "structure_is_by_analogy": true}, {"formula": "UN2", "space_group": "Fm-3m", "share_of_atoms": 0.286, "formation_energy_eV_per_atom": -1.558, "structure_is_from": "the Materials Project"}, {"formula": "LaUO4", "space_group": "R-3m", "share_of_atoms": 0.286, "formation_energy_eV_per_atom": -3.75, "structure_is_from": "the Materials Project"}, {"formula": "C", "share_of_atoms": 0.095}], "energy_above_that_mixture_meV_per_atom": 178}, "structure": {"cell": {"a": 6.871, "b": 3.956, "c": 8.293, "beta": 92.4}, "sites": [["La", "2a", 0, 0, 0], ["U", "2a", 0.344, 0, 0.3628], ["C", "2a", 0.6837, 0, 0.6832], ["O", "2a", 0.0185, 0, 0.2945], ["O", "2a", 0.3375, 0, 0.0875], ["N", "2a", 0.6541, 0, 0.8288], ["N", "2a", 0.7137, 0, 0.5383]], "relaxed_in": "r²SCAN", "before_relaxation": {"source": "a calculated one from the Open Quantum Materials Database", "space_group": "P3m1", "cell": {"a": 3.954, "c": 8.377}, "sites": [["La", "1a", 0, 0, 0], ["U", "1b", "1/3", "2/3", 0.3688], ["C", "1c", "2/3", "1/3", 0.6827], ["O", "1a", 0, 0, 0.2856], ["O", "1b", "1/3", "2/3", 0.0783], ["N", "1c", "2/3", "1/3", 0.5346], ["N", "1c", "2/3", "1/3", 0.8301]]}}, "notes_on_the_results": {"notes": ["The crystal's relaxation began in space group P3m1 with 7 atoms in the primitive cell, and didn't keep that symmetry.", "Through its 4 O and 3 N, La shares edges with 6 La and 3 U. Through its 4 O and 3 N, U shares edges with 3 La and 6 U. That count leaves out C.", "The formation energy is relative to double hcp La, α-U, graphite, O₂ molecules and N₂ molecules.", "Spin–orbit coupling changes the gap by at most a third, and on average narrows the direct gaps by under a third of the least one, so the bands are taken not to be inverted by it."]}, "run_times": {"relaxation_and_ground_state": ["The learned potential PET-OMat, first guess at the structure, which DFT may not use (7 atoms): 8 s on 4 vCPUs (AMD EPYC).", "r²SCAN single point, 7 runs (7 atoms, spin-polarised): from 37 s (108 k-points) to 4.1 min (882 k-points) on 4 vCPUs (Intel Xeon), summing to 14 min.", "r²SCAN single point, 3 runs (spin-polarised, light settings): from 39 s (14 atoms, 225 k-points) to 4.5 min (28 atoms, 144 k-points) on 16 vCPUs (Intel Xeon), summing to 7.8 min.", "r²SCAN relaxation, 4 runs (spin-polarised): from 2.7 min (14 atoms, 90 k-points, 19 steps) to 11 min (14 atoms, 90 k-points, 23 steps) on 16 vCPUs, summing to 25 min.", "r²SCAN single point (7 atoms, 375 k-points, light settings): 11 s on 4 vCPUs (Intel Xeon).", "r²SCAN single point, 6 runs (spin-polarised): from 18 s (14 atoms, 250 k-points, light settings) to 2.7 min (28 atoms, 144 k-points, light settings) on 16 vCPUs, summing to 5.8 min.", "r²SCAN single point with band energies, 3 runs (14 atoms, spin-polarised): from 12 s (168 k-points, bands at 35 k-points) to 80 s (168 k-points, bands at 180 k-points) on 16 vCPUs, summing to 1.9 min.", "r²SCAN+SOC single point with band energies, 2 runs (14 atoms, 60 k-points): 19 s (bands at 15 k-points) and 63 s (with a search for the band edges over many further k-points) on 16 vCPUs.", "Together these used 12 vCPU-hours."]}}